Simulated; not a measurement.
{"formula": "MnPd7As2", "space_group": "I4/mmm", "property": "plasma frequency and Fermi velocity", "method": {"name": "r²SCAN", "program": "The DFT code and BoltzTraP2 26.3.1", "known_error": "In our tests on 28 metals, its plasma frequencies missed the measured ones by 13% in the median and were mostly too high, most of all in the magnets Fe and FeSn, at 1.7 and 2.6 times the measured."}, "notes": ["BoltzTraP2 interpolated the bands from 302 irreducible k-points. The sums over the Fermi surface are at 300 K, without spin–orbit coupling. The plasma frequency is Drude's, unscreened. All electrons are taken to have one mean free path λ, which isn't calculated. Correlations that make electrons heavier are left out.", "These are the figures of the magnetic order that is given, and can change much with that order.", "The remaining notes are on the crystal's structure and ground state.", "r²SCAN can give a metal moments that are too large, or that the real one lacks, and can choose the wrong order."], "structure": {"cell": {"a": 3.989, "c": 20.085}, "sites": [["Mn", "2a", 0, 0, 0], ["Pd", "2b", 0, 0, 0.5], ["Pd", "4d", 0, 0.5, 0.25], ["Pd", "8g", 0, 0.5, 0.0971], ["As", "4e", 0, 0, 0.3301]], "relaxed_in": "r²SCAN", "starting_structure": "a calculated one from the Alexandria database"}, "values": {"plasma_frequency_eV": 4.54, "rms_fermi_velocity_1e5_m_per_s": 5.91, "resistivity_times_mean_free_path_1e-16_ohm_m2": 16.3, "lowest_plasma_frequency_eV": 4.3, "highest_plasma_frequency_eV": 4.99, "resistivity_times_mean_free_path_along_best_axis_1e-16_ohm_m2": 14.2, "resistivity_times_mean_free_path_along_worst_axis_1e-16_ohm_m2": 17.5, "spin_polarisation_of_current_percent": 20}, "ground_state": {"method": "r²SCAN", "program": "dft", "energy_above_hull_meV_per_atom": 19, "magnetic_order": "ferromagnetic"}, "notes_on_the_results": {"notes": ["The plasma frequency is 4.30 eV in the ab plane and 4.99 along c, with a root mean square of 4.54.", "The resistivity times λ is 17.5 × 10⁻¹⁶ Ω m² in the ab plane and 14.2 along c, with a harmonic mean of 16.3.", "The mean plasma frequency is 3.52 eV for the majority spin and 2.87 eV for the minority spin, which add in squares. In these sums the two spins have 0.21 and 0.15 states per eV and atom, with root-mean-square velocities of 5.95 and 5.86 × 10⁵ m/s. With one relaxation time, the current's spin polarisation is 20%, in favour of the majority spin."]}, "run_times": {"this_property": ["r²SCAN single point with band energies, 5 runs (10 atoms, 784 k-points, spin-polarised): from 28 s (bands at 60 k-points) to 50 s (bands at 320 k-points) on 16 vCPUs (AMD EPYC), summing to 3.2 min.", "BoltzTraP2, band interpolation and Boltzmann transport, 3 runs (10 atoms): from 10 s (11 bands, 157 irreducible k-points) to 11 s (10 bands, 60 irreducible k-points) on 4 vCPUs (Intel Xeon), summing to 31 s.", "Together these used 54 vCPU-minutes."]}}